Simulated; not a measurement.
{"formula": "Cs3LaBi2S6", "space_group": "C2/m", "property": "band gap", "method": {"name": "HSE06, without phonons or spin–orbit coupling, but for the values that name the coupling", "program": "dft", "known_error": "In our tests on 56 compounds of Tl, Pb or Bi, HSE06 without spin–orbit coupling missed the measured gap by 0.5 eV on average, and was usually too wide."}, "notes": ["The change that spin–orbit coupling makes to the gap is from HSE06 made self-consistent with it.", "In our tests on 16 gaps under 4 eV, HSE06 with the coupling was 0.2 eV narrower than measured on average, and it can be 1 eV narrower in an ionic crystal.", "Coordinates of k are in the reciprocal axes of the conventional cell."], "structure": {"cell": {"a": 7.289, "b": 12.623, "c": 8.4, "beta": 106.81}, "sites": [["Cs", "2a", 0, 0, 0], ["Cs", "4g", 0, 0.3333, 0], ["La", "2d", 0, 0.5, 0.5], ["Bi", "4h", 0, 0.1666, 0.5], ["S", "4i", 0.2251, 0, 0.6907], ["S", "8j", 0.2329, 0.3308, 0.691]], "relaxed_in": "r²SCAN+rVV10", "starting_structure": "a calculated one from the Alexandria database"}, "values": {"band_gap_eV": 2.86, "gap_type": "direct", "valence_top_at": "zone-boundary point k = (0, 0, 0.5)", "conduction_bottom_at": "zone-boundary point k = (0, 0, 0.5)", "least_direct_gap_eV": 2.86, "band_gap_with_spin_orbit_eV": 2.25, "least_direct_gap_with_spin_orbit_eV": 2.25}, "ground_state": {"method": "r²SCAN+rVV10", "program": "dft", "energy_above_hull_meV_per_atom": 0, "band_gap_eV": 2.5, "band_gap_with_spin_orbit_eV": 1.92, "magnetic_order": "none"}, "notes_on_the_results": {"notes": ["The valence bands are as high at a point near k = (0.08, 0, −0.3), to within 0.01 eV."]}, "run_times": {"this_property": ["HSE06 single point with band energies, 2 runs (12 atoms): 10 s (12 k-points, bands at 2 k-points) and 13 s (30 k-points, bands at 5 k-points) on 16 vCPUs (AMD EPYC).", "HSE06+SOC single point with band energies (12 atoms, 12 k-points, bands at 2 k-points): 1.9 min on 16 vCPUs (Intel Xeon).", "Together these used 36 vCPU-minutes."]}}